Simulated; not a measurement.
{"formula": "CaCuPuS3", "space_group": "Cmcm", "property": "relaxed structure and formation energy", "method": {"name": "r²SCAN", "program": "dft", "known_error": "On compounds of Pa to Cm in our tests, with or without rVV10, it missed over 50 measured formation enthalpies by 0.07 to 0.08 eV per atom and 147 volumes by 2.2% on average."}, "notes": ["A learned potential took the relaxation's first steps, and DFT finished it. No distortion of lower symmetry was looked for, except any that an order of spins or orbitals brings, so the crystal may be unstable against one.", "The values with spin–orbit coupling rest on a further run, with no atom moved and the spins started along c. All the others leave it out. With Pa to Cm we haven't tested the coupling's effect on the formation energy against measurement, and it can differ much between functionals and between programs.", "The hull is built from a list of measured and predicted phases of these elements, in the same method. Most of those were relaxed by a learned potential and then loosely by DFT, which in a few left the potential's cell as it was.", "In our tests the cohesive energies of 22 transition metals missed by 0.4 eV per atom on average, and a compound carries its elements' errors in proportion.", "In our tests the cohesive energies of Th to Cm missed by up to 1 eV per atom.", "The density takes Pu's mass number as 244.", "A label such as S1 counts that element's sites, in the structure's order.", "Our list of phases has no other structure of this formula, so none was compared.", "A partly filled 5f shell has several states in r²SCAN, and a calculation can end in one that is up to 0.1 eV per atom above the lowest, with another gap and another ranking of the magnetic orders.", "The moments on plutonium are the spins alone, without the orbital moment, which opposes the spin and is usually as large or larger. The real moments on plutonium, and their order, may be quite different, or they may vanish. With five 5f electrons plutonium's real moment is about 1 μB at most, and with six it is zero, so a larger spin here doesn't mean a larger real moment.", "Plutonium has no stable isotope, so this crystal is radioactive.", "r²SCAN can choose the wrong magnetic order, or give one to a crystal that really has none."], "caution": "Some of these results are doubtful; see the notes after them.", "structure": {"cell": {"a": 3.885, "b": 12.551, "c": 10.568}, "sites": [["Ca", "4c", 0, 0.2457, 0.25], ["Cu", "4c", 0, 0.5236, 0.25], ["Pu", "4a", 0, 0, 0], ["S", "4c", 0, 0.9149, 0.25], ["S", "8f", 0, 0.3584, 0.5826]], "relaxed_in": "r²SCAN", "before_relaxation": {"source": "a calculated one from the Alexandria database", "space_group": "Cmcm", "cell": {"a": 3.899, "b": 12.527, "c": 10.402}, "sites": [["Ca", "4c", 0, 0.2462, 0.25], ["Cu", "4c", 0, 0.5228, 0.25], ["Pu", "4a", 0, 0, 0], ["S", "4c", 0, 0.9157, 0.25], ["S", "8f", 0, 0.3592, 0.579]]}}, "values": {"formation_energy_eV_per_atom": -1.769, "energy_above_hull_meV_per_atom": 32, "cohesive_energy_eV_per_atom": 4.78, "band_gap_eV": 0.5, "gap_is_direct": false, "least_direct_gap_eV": 0.68, "density_g_per_cm3": 5.72, "volume_Å3_per_atom": 21.47, "magnetic_order": "ferromagnetic", "kind_of_order_is_decided_in_this_method": false, "net_moment_μB_per_formula_unit": 5.0, "formation_energy_with_spin_orbit_eV_per_atom": -1.754, "band_gap_with_spin_orbit_eV": 0.54, "dimensions_of_bonding": 3, "is_polar": false, "nearest_neighbours_Å": {"Cu–S": 2.31, "Pu–S": 2.77, "Ca–S": 2.88}, "neighbours": {"Ca": "6 S (2 at 2.88 and 4 at 2.93 Å) [CaS₆ trigonal prism]", "Cu": "4 S (2 at 2.31 and 2 at 2.37 Å) [CuS₄ tetrahedron, angles 100 to 112°]", "Pu": "6 S (4 at 2.77 and 2 at 2.85 Å) [PuS₆ octahedron]", "S1": "2 Cu at 2.37 Å (110° apart), 2 Pu at 2.85 Å and 2 Ca at 2.88 Å", "S2": "1 Cu at 2.31 Å, 2 Pu at 2.77 Å and 2 Ca at 2.93 Å"}, "shortest_distances_of_other_pairs_Å": {"Cu–Pu": 3.29, "Ca–Cu": 3.4, "Ca–Ca": 3.89, "Cu–Cu": 3.89, "Pu–Pu": 3.89}, "lowest_mixture_of_other_formulas": [{"formula": "CuPuS2", "space_group": "P2_1/c", "share_of_atoms": 0.667, "formation_energy_eV_per_atom": -1.471, "structure_is_by_analogy": true}, {"formula": "CaS", "space_group": "Fm-3m", "share_of_atoms": 0.333, "formation_energy_eV_per_atom": -2.461, "structure_is_from": "the Materials Project"}], "energy_above_that_mixture_meV_per_atom": 32}, "notes_on_the_results": {"notes": ["Through its 6 S, Ca shares faces with 2 Ca, edges with 3 Cu and 2 Pu, and corners with 2 Cu and 8 Pu. Through its 4 S, Cu shares edges with 3 Ca and 4 Pu, and corners with 2 Ca and 2 Cu (Cu–S–Cu 110°). Through its 6 S, Pu shares edges with 2 Ca, 4 Cu and 2 Pu, and corners with 8 Ca and 2 Pu (Pu–S–Pu 136°).", "The formation energy is relative to fcc Ca, fcc Cu, distorted δ-Pu (not its usual form, antiferromagnetic in r²SCAN, unlike the real metal) and orthorhombic S₈.", "The magnetic order is undecided, since the lowest states are too close to rank with confidence.", "The band gap is indirect, from Γ to a point near k = (0.44, 0.04, 0). Both edges of the gap belong to the majority spin. The least direct gap within one spin lies at a point near k = (0, 0.81, 0). r²SCAN puts the filled 5f levels of plutonium too high and the empty ones too low, so the real gap may be much wider than r²SCAN's. Here k is in the reciprocal axes of the conventional cell.", "Spin–orbit coupling changes the gap by at most a third, and on average narrows the direct gaps by under a third of the least one, so the bands are taken not to be inverted by it.", "A run with spin–orbit coupling can settle in several states, so it was started both afresh and from the saved density of a run without the coupling. The start from the density gives the values with the coupling, since it ended 23 meV per Pu atom below the fresh start, which had a gap of 0.41 eV. These starts can't rule out a still lower state. Each run that read the density was on the DFT code, and its time includes a repeat of the run that saved it."]}, "run_times": {"relaxation_and_ground_state": ["The learned potential PET-OMat, first guess at the structure, which DFT may not use (12 atoms): 7 s on 4 vCPUs (AMD EPYC).", "r²SCAN single point, 6 runs (12 atoms, spin-polarised): from 56 s (81 k-points, light settings) to 86 s (144 k-points, light settings) on 4 vCPUs (Intel Xeon), summing to 6.8 min.", "r²SCAN single point, 12 runs (spin-polarised): from 23 s (12 atoms, 180 k-points) to 5.1 min (24 atoms, 40 k-points, light settings) on 16 vCPUs, summing to 27 min.", "r²SCAN relaxation, 3 runs (spin-polarised): from 81 s (12 atoms, 80 k-points, 9 steps) to 5.9 min (24 atoms, 90 k-points, 7 steps) on 16 vCPUs, summing to 11 min.", "r²SCAN relaxation, with its SCF unconverged (12 atoms, 180 k-points, spin-polarised): 47 s on 16 vCPUs (AMD EPYC).", "r²SCAN single point with band energies, 5 runs (12 atoms, 180 k-points, spin-polarised): from 68 s to 5.4 min (both of those: bands at 118 k-points) on 16 vCPUs, summing to 18 min.", "r²SCAN single point with band energies (12 atoms, 81 k-points, bands at 16 k-points, spin-polarised): 2.0 min on 4 vCPUs (Intel Xeon).", "r²SCAN+SOC single point with band energies, 4 runs (12 atoms, 81 k-points): from 2.6 min (bands at 16 k-points) to 11 min (with a search for the band edges over many further k-points) on 16 vCPUs, summing to 26 min.", "Together these used 23 vCPU-hours."]}}